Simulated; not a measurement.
{"formula": "Pt4Cu3Si", "space_group": "I4/mmm", "property": "plasma frequency and Fermi velocity", "method": {"name": "r²SCAN", "program": "The DFT code and BoltzTraP2 26.3.1", "known_error": "In our tests on 28 metals, its plasma frequencies missed the measured ones by 13% in the median and were mostly too high, most of all in the magnets Fe and FeSn, at 1.7 and 2.6 times the measured."}, "notes": ["BoltzTraP2 interpolated the bands from 525 irreducible k-points. The sums over the Fermi surface are at 300 K, without spin–orbit coupling. The plasma frequency is Drude's, unscreened. All electrons are taken to have one mean free path λ, which isn't calculated. Correlations that make electrons heavier are left out."], "values": {"plasma_frequency_eV": 6.15, "rms_fermi_velocity_1e5_m_per_s": 7.74, "resistivity_times_mean_free_path_1e-16_ohm_m2": 10.5, "lowest_plasma_frequency_eV": 5.53, "highest_plasma_frequency_eV": 7.23, "resistivity_times_mean_free_path_along_best_axis_1e-16_ohm_m2": 7.84, "resistivity_times_mean_free_path_along_worst_axis_1e-16_ohm_m2": 12.6}, "structure": {"cell": {"a": 3.986, "c": 13.52}, "sites": [["Pt", "8g", 0, 0.5, 0.1192], ["Cu", "2a", 0, 0, 0], ["Cu", "4e", 0, 0, 0.2486], ["Si", "2b", 0, 0, 0.5]], "relaxed_in": "r²SCAN", "starting_structure": "a calculated one from the Alexandria database"}, "ground_state": {"method": "r²SCAN", "program": "dft", "energy_above_hull_meV_per_atom": 35, "magnetic_order": "none"}, "notes_on_the_results": {"notes": ["The plasma frequency is 5.53 eV in the ab plane and 7.23 along c, with a root mean square of 6.15. On their own k-mesh, these sums have 0.32 states per eV and atom at the Fermi level.", "The resistivity times λ is 12.6 × 10⁻¹⁶ Ω m² in the ab plane and 7.84 along c, with a harmonic mean of 10.5."]}, "run_times": {"this_property": ["r²SCAN single point with band energies, 2 runs (8 atoms, 400 k-points): 16 s (bands at 87 k-points) and 21 s (bands at 180 k-points) on 4 vCPUs (AMD EPYC).", "r²SCAN single point with band energies, 3 runs (8 atoms, 400 k-points): from 11 s (bands at 320 k-points) to 12 s (bands at 525 k-points) on 16 vCPUs (AMD EPYC), summing to 34 s.", "BoltzTraP2, band interpolation and Boltzmann transport, 3 runs (8 atoms, 6 bands): from 12 s (87 irreducible k-points) to 16 s (525 irreducible k-points) on 4 vCPUs (AMD EPYC), summing to 41 s.", "Together these used 14 vCPU-minutes."]}}